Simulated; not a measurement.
{"series": "The residual resistivity of NiSi (MnP type) with vacancies on sites of Si", "what_changes": "their number", "about": "These values are gathered from the members' own records, and the series may have further members that aren't given here. A pair of members is compared in the methods that have both. The methods disagree on it if two put it in opposite orders, each by more than any stated margin, and it's otherwise too close to tell if one is within that margin. Signs are counted likewise. A percentage is null where the mean size is within the margin. Agreement between methods doesn't show that they're right.", "quantities": [{"quantity": "the residual resistivity, in µΩ·cm", "methods_and_checks": ["The Kubo–Greenwood formula on plane-wave DFT in VASP, with our own extrapolation from an added scattering rate η to none, in three random supercells of about 200 sites, with their atoms at rest after relaxations by a learned potential and then PBEsol. The cells' scatter leaves a value unsure by several per cent or more, in all the methods alike, so close members' order is unsure. We didn't calculate whether a crystal would hold so much disorder. We compared about 680 of our results with about 3 defects for each 100 sites, in PBEsol, with the dilute limit by another method and program, which they needn't match exactly. In hosts with ample carriers, about 530 defects with no spin gave a median of 0.99 times that limit, with four fifths between 0.78 and 1.22 times, and all between 0.3 and 2.5. Another 70 weak scatterers, whose limit is under 5 µΩ·cm, gave 0.8 to 2.3 times, and 34 that were run with spin 0.2 to 1.9. In semimetals and other hosts with few carriers, 46 gave 0.1 to 3.3 times. That leaves out the cases that we call unresolved and ten whose guests lay in another place, and no larger amount was compared. The functionals share these errors, so their spread is no bound on them. This method narrowly passed its lab check on crystals. r²SCAN (or PBEsol, for three with moments) was off by a factor of 1.32 on average, where our limit for passing is 1.35, against the measured residual resistivities of 21 crystals with 2 to 26% of vacancies or solutes. It gave 0.6 to 1.3 times the measured value, but 3.5 times for one nitride whose perfect crystal is unstable. It put in the right order all ten pairs that differ only in amount, and whose measured values differ by over 20%. None had interstitials or exchanged atoms, and none was of NiAl, TiN, Ru, Mo, Rh or Ir."], "members": [{"member": "3.1 for each 100 of all its sites, which is 6% of its Si sites", "note": "A cell changed its shape by 6%, which a film's surroundings might not allow.", "r²SCAN": 37.9, "PBEsol": 35.9, "LDA": 35.7}, {"member": "6.2 for each 100 of all its sites, which is 12% of its Si sites", "note": "In the relaxation up to 6 of a cell's atoms on sites moved by over 0.6 Å, so many of its defects may have changed their form, and the name says only how they began. A cell changed its shape by 10%, which a film's surroundings might not allow. So it may no longer have the named structure.", "r²SCAN": 91.7, "PBEsol": 87.0, "LDA": 86.3}, {"member": "12.0 for each 100 of all its sites, which is 24% of its Si sites", "note": "In the relaxation up to 78% of a cell's atoms on sites moved by over 0.6 Å, so the lattice has partly rebuilt itself, and the name says only how it began. A cell changed its shape by 12%, which a film's surroundings might not allow.", "r²SCAN": 157.0, "PBEsol": 151.0, "LDA": 148.0}], "agreement": {"margin": 2.0, "all methods": {"on_each_member's_sign": {"agree": 3, "disagree": 0}, "on_each_pair's_order": {"agree": 3, "disagree": 0}}, "PBEsol against r²SCAN": {"on_each_member's_sign": {"agree": 3, "disagree": 0}, "on_each_pair's_order": {"agree": 3, "disagree": 0}, "mean_difference": -4.23, "mean_absolute_difference_as_percent_of_the_mean_size": 4.4, "mean_absolute_difference_in_changes_between_members_as_percent_of_their_mean_size": 3.4}, "LDA against r²SCAN": {"on_each_member's_sign": {"agree": 3, "disagree": 0}, "on_each_pair's_order": {"agree": 3, "disagree": 0}, "mean_difference": -5.53, "mean_absolute_difference_as_percent_of_the_mean_size": 5.8, "mean_absolute_difference_in_changes_between_members_as_percent_of_their_mean_size": 5.7}}}]}